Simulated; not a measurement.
{"material": "amorphous SiO₂/largely crystalline HfO₂ with an oxide layer of 50% Al and 50% Ta, at 10.9×10¹⁴ cations/cm²", "family": "thinner and thicker dipole layers between amorphous silica and largely crystalline hafnia", "design": {"dopant": "Ta", "codopant": "Al", "share": 50, "cations": 12}, "added_cations_1e14_per_cm2": {"Al": 5.44, "Ta": 5.44}, "method": "Learned potentials made this structure. NEP89 quenched the two films, and PET-MAD relaxed them, and then, with every mass set to 25 u, melted the middle of the stack at 5000 K, held it at 3200 K for 4.5 ps, cooled it to 1400 K in 9 ps and then to 100 K, and relaxed it. r²SCAN at 500 eV (PAW, Γ point, dipole correction) then relaxed it for up to 12 steps, towards 0.12 eV/Å. Atoms tagged 0 stayed where the potentials put them, and those tagged 2 moved as one body. The undoped stacks' and crystalline oxides' values were calculated beforehand in the DFT code, with the same PAW files. A threshold shift is the vacuum step of a blank, which is the same stack with a layer of HfO₂, less this stack's. The blank's layer has as many cations as this one. What HSE06 adds to the blank is taken from a blank with eight. No cell was tested for whether bonds still join the silica to the hafnia.", "check_against_measurements": "At this dose the method failed its check. With La, Al and Y, mean shifts from the blank were 0.37 V off, where predicting no shift gives 0.29, though the three came out in the measured order. From the stack with no layer, which wasn't the check's zero, they were 0.20 V off. The measured values were interpolated or scaled from other doses, and the other elements and quantities are unchecked at this one. Measured with Al alone, in other stacks: +40 mV for each 10¹⁴/cm² (Suarez-Segovia et al., IEEE Electron Device Letters), and +0.12 V for 0.56 nm of its oxide (Zheng et al., IEEE Transactions on Electron Devices, 2022). Measured with Ta alone, in other stacks: about +0.1 V from a cap of unknown dose (Sato et al., VLSI Symposium 2008).", "limits": "There is no silicon channel, gate metal or fixed charge, and the layer was put at the interface by hand. The potentials have no explicit long-range electrostatics. PET-MAD's energies favour large dipoles more than r²SCAN's do, so it probably exaggerates differences between layers. The slab's free faces can set its gap. The melt's height is fixed by an assumed volume for each oxide, which the added thickness mostly repeats.", "note": "This is one small glass. Its step scatters from glass to glass by 0.6 to 1.2 V, depending on the layer, so only the mean of many is a prediction. A state's shares are as the DFT code divides it among the atoms, and another division would give other shares.", "zero_of_the_shifts": "The blank only adds HfO₂ to HfO₂, which should shift nothing, yet its vacuum step lies 0.41 ± 0.05 V from that of the stack with no layer, for an unknown cause. So the zero of these shifts is unsure by about that much, and those from the blank were mostly more negative than the measured ones.", "threshold_shift_of_all_cells_V": {"mean": 0.024, "standard_error": 0.073, "cells": 128, "mean_from_the_stack_with_no_layer": 0.434}, "r2SCAN": {"vacuum_step_hafnia_less_silica_eV": -1.392, "slab_gap_eV": 3.848, "highest_filled_state_shares": {"O": 0.95, "Si": 0.0, "Hf": 0.04, "Ta": 0.01, "Al": 0.0}, "lowest_empty_state_shares": {"O": 0.36, "Si": 0.01, "Hf": 0.06, "Ta": 0.57, "Al": 0.01}, "threshold_shift_V": -0.737, "largest_force_left_eV_per_angstrom": 0.142, "dopants": {"Al": {"effective_coordination_number": 4.09, "oxygen_bond_angstrom": 1.776, "share_of_its_oxygens_on_Si": 0.21, "share_of_its_oxygens_on_Hf": 0.47}, "Ta": {"effective_coordination_number": 4.98, "oxygen_bond_angstrom": 1.933, "share_of_its_oxygens_on_Si": 0.21, "share_of_its_oxygens_on_Hf": 0.5}}, "Si_O_Si_bridges": 43, "oxygens_on_one_Si": 10, "O_O_bonds": 0}, "structure_from_the_learned_potentials": {"cell_angstrom": [10.5, 10.5, 30.0], "elements": "O Si O O O O O O O O O O O Si Si Si O O Si Si O O O O Si Si O Si Si O Si O Si O O O O Si O Si Si O O O Si O O O O O Si O O O O O O O Si O Si O Si O O Si Si Si Si O O O O Hf O O O Hf O O O Hf O O Hf O O Hf Hf O O Hf O O O O Hf O O O O Hf Hf O Hf O Hf Hf O Hf O O O Hf O O Hf O O Hf O O O Hf Hf O Hf O O O O Hf Hf O O Hf O O O O O Hf O O O Ta Ta O O O Ta O O Al O O Ta O O O Ta Al O O O O Al O O O O O O Al O Al Al O Ta O", "tags": "100110001110111100110010000011100110110001111101011010011110000111001100121121222111221122211111122121222221211212221121221121112212211221112221111111111111111111111111111111111111", "positions_angstrom": [[7.761, 9.586, 11.663], [8.002, 7.991, 5.917], [7.133, 3.147, 7.288], [8.018, 6.505, 9.366], [1.239, 6.764, 10.441], [8.863, 3.274, 5.38], [6.727, 7.056, 5.531], [1.797, 2.548, 8.367], [9.768, 7.789, 12.0], [3.578, 8.363, 14.604], [3.337, 8.045, 9.782], [3.029, 1.208, 6.453], [10.372, 10.27, 11.873], [6.206, 10.056, 11.819], [10.205, 3.972, 11.331], [2.094, 8.608, 13.905], [7.755, 9.486, 5.256], [6.931, 1.698, 5.032], [4.9, 5.367, 11.55], [1.344, 0.413, 12.166], [6.109, 5.636, 7.663], [7.339, 0.576, 7.392], [9.311, 3.966, 9.94], [2.779, 5.827, 8.269], [5.842, 5.8, 6.076], [6.678, 1.872, 8.159], [9.803, 2.257, 7.836], [6.895, 0.259, 5.833], [4.642, 8.903, 9.34], [1.618, 7.255, 13.092], [0.559, 6.818, 11.929], [10.271, 7.116, 8.048], [10.006, 3.238, 6.518], [1.261, 1.598, 13.313], [4.958, 4.107, 12.598], [5.298, 10.439, 5.835], [5.973, 5.313, 10.338], [4.727, 4.042, 14.206], [10.113, 4.796, 6.964], [2.876, 5.554, 6.669], [8.895, 7.682, 8.707], [6.189, 1.015, 12.511], [7.564, 2.002, 9.511], [5.33, 9.917, 10.432], [9.294, 9.184, 11.318], [1.196, 3.494, 10.812], [8.03, 8.326, 7.502], [3.482, 5.57, 10.818], [1.516, 6.285, 6.084], [5.807, 0.154, 15.415], [1.292, 2.143, 9.896], [4.183, 9.732, 8.001], [3.175, 3.565, 14.453], [0.881, 2.665, 5.868], [4.234, 6.1, 5.946], [9.305, 8.878, 9.72], [2.309, 9.758, 12.759], [2.06, 1.013, 10.797], [2.698, 6.544, 9.764], [3.01, 3.944, 6.476], [10.464, 6.344, 6.625], [6.355, 4.455, 5.261], [4.367, 0.51, 7.039], [10.452, 5.336, 12.162], [10.263, 1.541, 10.006], [6.436, 6.28, 9.112], [2.219, 2.569, 6.787], [7.271, 3.165, 5.676], [9.131, 2.47, 9.314], [5.743, 7.74, 9.102], [9.401, 7.14, 5.618], [5.075, 1.674, 7.941], [7.671, 10.043, 20.919], [9.164, 10.033, 24.541], [10.442, 3.29, 14.95], [0.106, 6.071, 19.034], [5.664, 8.57, 23.147], [9.213, 5.941, 20.748], [2.164, 0.793, 22.961], [2.164, 3.318, 23.149], [7.414, 0.827, 24.916], [3.947, 8.43, 19.608], [3.973, 4.572, 20.616], [2.091, 9.075, 20.029], [7.413, 7.451, 23.437], [3.912, 6.078, 24.908], [3.957, 10.055, 21.032], [3.695, 2.888, 19.345], [2.164, 10.035, 24.542], [3.915, 8.886, 24.968], [9.162, 0.787, 22.958], [5.761, 0.487, 20.862], [7.492, 2.083, 21.223], [1.728, 3.937, 19.305], [2.159, 1.415, 19.043], [7.215, 7.17, 21.23], [7.491, 3.017, 19.195], [3.914, 0.827, 24.912], [2.164, 8.568, 23.15], [1.603, 3.254, 16.821], [5.664, 6.044, 22.956], [1.821, 5.459, 20.878], [3.914, 2.202, 23.442], [9.164, 3.313, 23.152], [5.664, 4.787, 24.538], [7.411, 3.637, 24.967], [3.912, 7.454, 23.439], [0.525, 2.427, 18.311], [7.413, 8.885, 24.964], [1.858, 5.415, 17.717], [3.665, 1.994, 21.207], [0.415, 3.634, 24.967], [9.238, 1.976, 19.263], [5.665, 10.036, 24.541], [9.165, 8.564, 23.149], [0.411, 6.075, 24.917], [9.248, 0.814, 20.925], [4.114, 7.186, 21.319], [9.167, 6.037, 22.956], [2.079, 0.445, 20.874], [2.158, 6.042, 22.958], [3.914, 3.637, 24.967], [0.555, 7.157, 21.34], [4.098, 0.134, 16.455], [0.413, 7.448, 23.442], [0.644, 5.71, 16.112], [5.549, 5.846, 20.838], [2.448, 0.885, 15.623], [0.414, 8.884, 24.969], [7.413, 6.078, 24.908], [3.769, 4.444, 17.892], [2.163, 4.786, 24.54], [7.413, 2.2, 23.442], [0.434, 8.71, 17.683], [5.269, 6.626, 18.919], [0.414, 2.199, 23.441], [5.664, 3.32, 23.147], [7.488, 8.656, 18.106], [4.459, 1.887, 17.324], [0.516, 1.781, 21.379], [5.666, 0.794, 22.96], [9.164, 4.785, 24.541], [0.412, 0.825, 24.913], [0.101, 4.612, 21.248], [5.212, 6.59, 12.568], [1.727, 2.482, 14.976], [7.61, 8.132, 16.368], [5.79, 9.221, 19.803], [8.544, 6.551, 16.61], [9.376, 3.008, 12.311], [0.509, 8.098, 19.434], [6.273, 4.226, 17.514], [5.687, 2.11, 19.514], [0.124, 9.721, 16.31], [5.454, 9.114, 12.915], [5.669, 2.821, 14.873], [9.466, 4.93, 16.137], [10.499, 9.956, 20.246], [8.15, 1.602, 14.622], [5.064, 5.402, 15.036], [4.933, 5.839, 17.167], [8.574, 0.987, 16.27], [10.328, 1.001, 16.786], [8.792, 9.698, 15.994], [2.348, 6.788, 19.272], [3.806, 9.357, 17.827], [8.995, 3.042, 13.958], [7.395, 1.853, 17.256], [7.507, 4.785, 20.166], [9.108, 7.827, 19.847], [8.278, 4.447, 14.752], [7.204, 7.92, 14.407], [0.995, 9.108, 14.965], [5.916, 2.683, 16.713], [3.271, 6.545, 16.799], [7.459, 8.551, 19.944], [6.428, 1.254, 14.192], [5.722, 7.531, 16.292], [5.37, 7.668, 14.094], [9.438, 3.834, 17.646]]}, "structure_after_r2SCAN": {"cell_angstrom": [10.5, 10.5, 30.0], "elements": "O Si O O O O O O O O O O O Si Si Si O O Si Si O O O O Si Si O Si Si O Si O Si O O O O Si O Si Si O O O Si O O O O O Si O O O O O O O Si O Si O Si O O Si Si Si Si O O O O Hf O O O Hf O O O Hf O O Hf O O Hf Hf O O Hf O O O O Hf O O O O Hf Hf O Hf O Hf Hf O Hf O O O Hf O O Hf O O Hf O O O Hf Hf O Hf O O O O Hf Hf O O Hf O O O O O Hf O O O Ta Ta O O O Ta O O Al O O Ta O O O Ta Al O O O O Al O O O O O O Al O Al Al O Ta O", "tags": "100110001110111100110010000011100110110001111101011010011110000111001100121121222111221122211111122121222221211212221121221121112212211221112221111111111111111111111111111111111111", "positions_angstrom": [[7.783, 9.453, 11.58], [8.002, 7.991, 5.917], [7.133, 3.147, 7.288], [8.012, 6.516, 9.381], [1.231, 6.672, 10.384], [8.863, 3.274, 5.38], [6.727, 7.056, 5.531], [1.797, 2.548, 8.367], [9.819, 7.69, 11.972], [3.575, 8.434, 14.529], [3.327, 8.05, 9.784], [3.029, 1.208, 6.453], [10.367, 10.18, 11.792], [6.255, 9.992, 11.552], [10.219, 3.889, 11.303], [2.113, 8.477, 13.734], [7.755, 9.486, 5.256], [6.931, 1.698, 5.032], [4.896, 5.274, 11.586], [1.359, 0.261, 12.012], [6.109, 5.636, 7.663], [7.339, 0.576, 7.392], [9.353, 3.952, 9.899], [2.779, 5.827, 8.269], [5.842, 5.8, 6.076], [6.678, 1.872, 8.159], [9.803, 2.257, 7.836], [6.895, 0.259, 5.833], [4.638, 8.872, 9.281], [1.74, 7.078, 12.973], [0.591, 6.692, 11.881], [10.271, 7.116, 8.048], [10.006, 3.238, 6.518], [1.22, 1.402, 13.16], [4.915, 3.883, 12.46], [5.298, 10.439, 5.835], [5.997, 5.312, 10.39], [4.7, 3.556, 14.038], [10.113, 4.796, 6.964], [2.876, 5.554, 6.669], [8.895, 7.682, 8.707], [6.208, 0.891, 12.318], [7.563, 2.001, 9.51], [5.446, 9.989, 10.154], [9.325, 9.072, 11.285], [1.219, 3.4, 10.824], [8.03, 8.326, 7.502], [3.511, 5.576, 10.824], [1.516, 6.285, 6.084], [5.755, -0.479, 14.984], [1.295, 2.082, 9.862], [4.183, 9.732, 8.001], [3.144, 3.133, 14.284], [0.881, 2.665, 5.868], [4.234, 6.1, 5.946], [9.362, 8.858, 9.688], [2.324, 9.59, 12.558], [2.074, 0.893, 10.667], [2.717, 6.529, 9.76], [3.01, 3.944, 6.476], [10.464, 6.344, 6.625], [6.355, 4.455, 5.261], [4.367, 0.51, 7.039], [10.462, 5.234, 12.158], [10.26, 1.497, 9.976], [6.437, 6.248, 9.127], [2.219, 2.569, 6.787], [7.271, 3.165, 5.676], [9.133, 2.449, 9.306], [5.71, 7.684, 9.101], [9.401, 7.14, 5.618], [5.075, 1.674, 7.941], [7.7, 9.598, 20.64], [9.214, 9.587, 24.21], [10.35, 2.92, 14.841], [0.137, 5.684, 18.627], [5.714, 8.123, 22.816], [9.264, 5.514, 20.422], [2.214, 0.346, 22.63], [2.215, 2.871, 22.818], [7.464, 0.38, 24.585], [4.007, 7.983, 19.323], [4.062, 4.115, 20.302], [2.158, 8.713, 19.541], [7.463, 7.004, 23.106], [3.962, 5.631, 24.577], [3.981, 9.572, 20.764], [3.756, 2.447, 19.017], [2.214, 9.588, 24.211], [3.965, 8.439, 24.637], [9.212, 0.34, 22.626], [5.776, 0.051, 20.546], [7.529, 1.638, 20.924], [1.81, 3.549, 19.063], [2.195, 1.008, 18.742], [7.26, 6.747, 20.923], [7.526, 2.602, 18.903], [3.964, 0.381, 24.581], [2.214, 8.121, 22.819], [1.547, 2.938, 16.676], [5.715, 5.597, 22.624], [1.939, 5.037, 20.591], [3.964, 1.756, 23.11], [9.214, 2.866, 22.821], [5.714, 4.34, 24.206], [7.461, 3.19, 24.636], [3.962, 7.007, 23.108], [0.541, 2.084, 18.227], [7.463, 8.438, 24.633], [1.875, 5.028, 17.415], [3.741, 1.521, 20.875], [0.465, 3.188, 24.636], [9.223, 1.439, 18.927], [5.715, 9.589, 24.21], [9.216, 8.118, 22.818], [0.461, 5.629, 24.586], [9.276, 0.334, 20.612], [4.133, 6.712, 21.007], [9.217, 5.59, 22.625], [2.128, -0.01, 20.549], [2.208, 5.595, 22.627], [3.964, 3.19, 24.636], [0.619, 6.721, 21.01], [4.05, -0.345, 16.12], [0.463, 7.001, 23.111], [0.611, 5.292, 15.845], [5.628, 5.384, 20.516], [2.359, 0.515, 15.468], [0.464, 8.437, 24.637], [7.463, 5.632, 24.577], [3.79, 4.043, 17.587], [2.214, 4.339, 24.209], [7.463, 1.753, 23.111], [0.429, 8.357, 17.414], [5.339, 6.221, 18.647], [0.464, 1.752, 23.11], [5.714, 2.873, 22.815], [7.527, 8.321, 17.839], [4.464, 1.438, 17.0], [0.553, 1.378, 20.993], [5.716, 0.347, 22.629], [9.214, 4.338, 24.21], [0.462, 0.378, 24.581], [0.166, 4.208, 20.879], [5.16, 6.367, 12.774], [1.665, 2.127, 14.873], [7.65, 7.802, 16.117], [5.829, 8.79, 19.518], [8.542, 6.208, 16.329], [9.343, 2.887, 12.191], [0.562, 7.668, 19.131], [6.309, 3.781, 17.404], [5.725, 1.656, 19.195], [0.134, 9.436, 16.106], [5.368, 8.952, 12.437], [5.633, 2.301, 14.651], [9.432, 4.523, 15.997], [10.58, 9.453, 20.105], [8.167, 1.195, 14.39], [5.107, 4.716, 15.053], [4.942, 5.428, 16.878], [8.637, 0.66, 16.047], [10.376, 0.705, 16.558], [8.831, 9.392, 15.8], [2.39, 6.354, 19.009], [3.929, 8.936, 17.528], [8.932, 2.709, 13.81], [7.366, 1.436, 16.95], [7.546, 4.351, 19.931], [9.144, 7.395, 19.531], [8.17, 4.035, 14.676], [7.28, 7.938, 14.118], [0.921, 8.871, 14.706], [5.897, 2.321, 16.497], [3.292, 6.188, 16.534], [7.494, 8.118, 19.661], [6.46, 0.829, 14.004], [5.787, 7.151, 15.943], [5.445, 7.828, 13.91], [9.348, 3.469, 17.548]]}, "run_times": ["melt and quench of 2 cells with the learned potential PET-MAD, 64 runs (180 atoms): 3,320 to 6,117 s each on 4 vCPUs (AMD EPYC, Intel Xeon).", "r²SCAN relaxation, 128 runs (180 atoms): 128 to 906 s each on 16 vCPUs (AMD EPYC, Intel Xeon).", "HSE06 single point, 4 runs (180 atoms): 454 to 671 s each on 16 vCPUs (AMD EPYC)."]}